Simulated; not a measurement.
{"material": "Cu₆Sn₅ with Pd on 6 of 12 Cu sites", "family": "alloyed compounds of solder joints and wire bonds", "design": {"compound": "Cu6Sn5", "pad_additive": "Pd", "pad_percent": 50, "solder_additive": "none", "solder_percent": 50}, "formula": "Cu3Pd3Sn5", "started_from": "a measured structure of the plain compound (Larsson et al., Acta Crystallographica B, 1994; Crystallography Open Database 2101211)", "space_group_of_that_start": "C2/c", "method": "r²SCAN, at 0 K, with the cell and atoms relaxed and without spin–orbit coupling", "check_against_measurements": {"summary": "For plain compounds the change of volume passed its check against diffraction, where differences between two missed by 1.6 percentage points (root mean square, 106 crystals), or 2.1 for those of Fe and Co (19). So did an additive's effect on it in alloys without Fe or Co, missing by 0.8 in 10 series. The heat was compared with calorimetry on 52 crystals, and on 11 additions, whose effects it missed by 3.7 kJ for each mole of atoms, against a bar of 2.5, and the energy above rivals is unchecked.", "properties": {"change of volume": {"bar": "missed, with an error in an additive's effect of 1.01 percentage points in alloys with Fe or Co, the only ones that missed, against a bar of 1 and 1.7 for predicting no change", "least_change_taken_as_resolved": "2.2 percentage points"}, "heat of reaction": {"bar": "missed, with an error in a change of 11 kJ for each mole of atoms, against a bar of 8 and 27 for predicting no change", "least_change_taken_as_resolved": "11.1 kJ/mol of atoms"}}}, "warnings": "The compound is in the lowest of the ordered structures that were tried, which isn't always the one that is known, and it may form only when hot or under pressure. Most measured compounds of Cu, Ni, Fe and Co give out more heat than is calculated, so a positive heat needn't mean that one doesn't form. The rivals are the elements and a list of binary compounds, calculated in the same way, with no solid solutions or ternary compounds. Phonons aren't tested.", "volume_change_on_forming_from_the_solid_elements_percent": -6.35, "heat_of_formation_kJ_per_mole_of_atoms": -31.98, "energy_above_its_rivals_kJ_per_mole_of_atoms": 0.18, "rivals_lowest_mixture_by_shares_of_the_atoms": {"Cu": 0.273, "PdSn": 0.182, "PdSn2": 0.545}, "largest_move_of_an_atom_on_relaxing_angstrom": 0.14, "largest_strain_of_the_cells_shape_percent": 3.8, "passes_the_test_of_stability": true, "test_of_stability": "On relaxing, no atom moves by over 0.6 Å and the cell's shape strains by at most 12%. The crystal also lies at most 5 kJ for each mole of atoms above its rivals, or, if the compound without additives already lies above its own rivals, at most 5 kJ more than that.", "volume_cubic_angstrom_per_atom": 18.466, "density_g_per_cm3": 9.02, "structure_before_relaxing": {"cell_angstrom": [[5.5936, -3.6939, 0.0], [5.5936, 3.6939, 0.0], [-1.5279, 0.0, 9.8581]], "symbols": ["Cu", "Cu", "Cu", "Cu", "Cu", "Pd", "Pd", "Cu", "Pd", "Pd", "Pd", "Pd", "Sn", "Sn", "Sn", "Sn", "Sn", "Sn", "Sn", "Sn", "Sn", "Sn"], "fractional_positions": [[-0.0, -0.0, 0.0], [0.0, 0.0, 0.5], [0.8333, 0.1667, 0.25], [0.1667, 0.8333, 0.75], [0.6138, 0.5862, 0.2], [0.3862, 0.4138, 0.8], [0.4138, 0.3862, 0.3], [0.5862, 0.6138, 0.7], [0.189, 0.2028, 0.8917], [0.811, 0.7972, 0.1083], [0.7972, 0.811, 0.6083], [0.2028, 0.189, 0.3917], [0.1943, 0.8057, 0.25], [0.8057, 0.1943, 0.75], [0.7611, 0.4555, 0.4666], [0.2389, 0.5445, 0.5334], [0.5445, 0.2389, 0.0334], [0.4555, 0.7611, 0.9666], [0.0449, 0.3783, 0.1442], [0.9551, 0.6217, 0.8558], [0.6217, 0.9551, 0.3558], [0.3783, 0.0449, 0.6442]]}, "structure_after_relaxing": {"cell_angstrom": [[5.7616, -3.6402, -0.1079], [5.7616, 3.6402, -0.1079], [-1.7636, -0.0, 9.7181]], "symbols": ["Cu", "Cu", "Cu", "Cu", "Cu", "Pd", "Pd", "Cu", "Pd", "Pd", "Pd", "Pd", "Sn", "Sn", "Sn", "Sn", "Sn", "Sn", "Sn", "Sn", "Sn", "Sn"], "fractional_positions": [[-0.00334, -0.00106, 0.00015], [-0.00106, -0.00334, 0.50015], [0.84021, 0.16375, 0.24516], [0.16375, 0.84021, 0.74516], [0.62878, 0.57772, 0.20368], [0.38991, 0.4242, 0.79927], [0.4242, 0.38991, 0.29927], [0.57772, 0.62878, 0.70368], [0.183, 0.19529, 0.89713], [0.80664, 0.79981, 0.1037], [0.79981, 0.80664, 0.6037], [0.19529, 0.183, 0.39713], [0.20019, 0.80415, 0.24411], [0.80415, 0.20019, 0.74411], [0.7715, 0.43707, 0.47334], [0.22669, 0.55023, 0.53087], [0.55023, 0.22669, 0.03087], [0.43707, 0.7715, 0.97334], [0.05291, 0.36913, 0.14986], [0.95357, 0.62964, 0.85271], [0.62964, 0.95357, 0.35271], [0.36913, 0.05291, 0.64986]]}, "additives_sites": "One ordered arrangement, the lowest that the learned potential PET-MAD found on relaxing candidates. It also gave the starting volume.", "unused_percentage": "Where the design's additive is \"none\", nothing is added, and the percentage beside it has no effect.", "run_times": ["search of arrangements with the learned potential PET-MAD (22 atoms): 58 s on 16 vCPUs (AMD EPYC).", "r²SCAN relaxation of the cell, 2 runs (22 atoms): 509 to 660 s each on 16 vCPUs (AMD EPYC, Intel Xeon).", "r²SCAN bands in the DFT code (22 atoms): 103 s on 16 vCPUs (AMD EPYC)."]}